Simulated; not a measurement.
{"property": "charge levels of a point defect", "host": "polar orthorhombic HfO₂", "formula": "HfO2", "space_group": "Pca2_1", "defect": "Sr on a site of Hf", "symbol": "Sr_Hf", "method": "The defects' values and the gaps are calculated by DFT, and not measured. The main ones are the hybrid HSE06's, with PBE0's and r²SCAN's beside them where those were obtained. The program is the DFT code, a plane-wave PAW code, at 420 eV, with one mean-value k-point in each supercell. In every functional the cell is held at r²SCAN's lattice, and the host's sites and the distances between them are r²SCAN's. At each charge r²SCAN relaxed many starts in the small cell (sites, bonds made or broken, spins and random moves), and the best of those in the main cell. HSE06 then relaxed the best few at the charges that might be stable, with further starts where a carrier might settle on one atom. PBE0, whose gap is wider, relaxed HSE06's lowest states again. Charged cells have Kumagai and Oba's correction (Phys. Rev. B 89, 195205), by our own code, with the static permittivity. Band edges are the perfect crystal's in the same functional, a hybrid's from a coarse mesh plus r²SCAN's change to a fine one, and they aren't shifted to the measured gap. As a check of the size, r²SCAN's lowest structures were relaxed again in the large cell. There is no spin–orbit coupling, dispersion term or vibrational energy. Each run's spin is collinear and fixed. Open shells with no net spin were tried only on dangling bonds in a covalent crystal, or where some moments had turned over by themselves. Holes on separate anions were mostly tried only with parallel spins, so their net spin is undecided.", "known_error": "Against 60 measured levels of pairs, most of them in Si and none a deep one in an oxide, this method's HSE06 missed by 0.09 eV on average and by at most 0.42, so close levels or spins may be in the wrong order, and 14 of the 60 came out metastable or at or beyond a band's edge. Against 18 measured binding energies HSE06 missed by 0.21 eV on average and by at most 0.74, nearly always binding too strongly. Other functionals' values weren't checked against measurements. Levels in wide-gap oxides and nitrides are probably less sure, since they move with the share of exact exchange. The large cell moved about 95% of r²SCAN's levels and bindings by 0.09 eV or less, though it tends to move a layered host's further. Searching 61 defects again, with three times the random moves, found a lower state in HSE06 for 5 of them, by 0.2 to 0.5 eV, and at 7 of 183 stable charges.", "definitions": "Each charge has the lowest sites, shape and spin that were found for it, so a level may join states on unlike sites. Levels are thermodynamic. Stable charges, structures and unlabelled values are HSE06's. A level at or just beyond an edge is of a localised state, and may lie inside the real gap, above all where HSE06's is too narrow. Another functional's values are for the same charges, from its own valence band, and may lie outside its own gap. They're left out where no such state was obtained in it, or its lowest isn't counted. A state isn't counted if a carrier has over 30% of its weight spread on the far half of the atoms, so shallow, hydrogen-like levels are missing, and such a donor or acceptor shows as charged across the gap. Nor is one in which the host breaks down at an extreme charge, by joining its anions with more holes than the parts bring or by further atoms leaving their sites, though most that have a milder charge's shape do count, as do most pairs with v_O at +2. Such states weren't searched in full. A state's energy is its cell's less the perfect cell's, with its electrons exchanged at the valence band's top and no reservoir for its atoms. Its nearest atoms are in Å from its middle. An atom's moment is the spin in its share of the cell, which can be a neighbour's dangling bond's. A small v is a vacancy.", "notes_with_values_in_HSE06_unless_they_name_another_method": ["At charges of +5 and above the search is much less sure in this polar host. In HSE06, like defects in polar HfO₂ and Hf₀.₅Zr₀.₅O₂ differed there by up to 2 eV.", "Some of these results are doubtful; see the notes after them."], "band_gap_eV": {"HSE06": 6.08, "PBE0": 6.85, "r2SCAN": 4.94}, "stable_charges_in_HSE06": [2, 1, 0, -2], "charge_transition_levels": [{"transition": "(+2/+1)", "above_valence_band_eV": {"HSE06": 0.56, "PBE0": 0.94, "r2SCAN": -0.04, "r2SCAN_in_the_large_cell": -0.04}, "below_conduction_band_in_HSE06_eV": 5.53}, {"transition": "(+1/0)", "above_valence_band_eV": {"HSE06": 0.71, "PBE0": 1.09, "r2SCAN": 0.07, "r2SCAN_in_the_large_cell": 0.08}, "below_conduction_band_in_HSE06_eV": 5.37}, {"transition": "(0/-2)", "above_valence_band_eV": {"HSE06": 1.18, "PBE0": 1.57, "r2SCAN": 0.35, "r2SCAN_in_the_large_cell": 0.36}, "below_conduction_band_in_HSE06_eV": 4.9}], "levels_of_metastable_charges_between": [{"transition": "(0/-1)", "above_valence_band_eV": {"HSE06": 1.29, "PBE0": 1.67, "r2SCAN": 0.29, "r2SCAN_in_the_large_cell": 0.31}, "below_conduction_band_in_HSE06_eV": 4.79}, {"transition": "(-1/-2)", "above_valence_band_eV": {"HSE06": 1.08, "PBE0": 1.46, "r2SCAN": 0.42, "r2SCAN_in_the_large_cell": 0.42}, "below_conduction_band_in_HSE06_eV": 5.01}], "states": [{"method": "HSE06", "charge": 2, "stable_for_fermi_levels_eV": [0.0, 0.56], "net_spin_μB": 2, "structure": "One Sr lies on a 7-fold site of Hf, with 8 O at 2.35 to 2.86 Å. Of the host's other atoms, these have drawn together: O–O from 2.52 to 1.45 Å and Hf–O from 3.25 to 2.27 Å. Its largest moments, in μB, are 0.67 on O, 0.52 on O, 0.45 on O and 0.27 on O.", "energy_eV": {"HSE06": 12181.449}, "of_which_Kumagai_Oba_correction_eV": 0.072, "nearest_atoms": ["Sr 0.00 0.00 0.00", "O -1.38 -1.29 1.40", "O -1.57 -1.31 -1.29", "O 0.90 1.02 2.04", "O 1.30 -1.65 -1.27", "O 2.22 0.87 -0.73", "O 1.36 -1.58 1.41", "O -1.14 2.33 -0.75", "O -1.74 1.32 1.84", "O 3.15 1.48 1.91", "O 4.40 1.44 -0.61"], "next_state_found": {"method": "HSE06", "higher_by_eV": {"HSE06": 0.07}, "net_spin_μB": 2, "structure": "One Sr lies on a 7-fold site of Hf, with 8 O at 2.32 to 2.83 Å. Of the host's other atoms, these have drawn together: O–O from 2.52 to 1.45 Å, O–Hf from 3.43 to 2.79 Å and Hf–O from 3.25 to 2.29 Å. Its largest moments, in μB, are 0.56 on O, 0.53 on O, 0.43 on O and 0.40 on O."}}, {"method": "HSE06", "charge": 1, "stable_for_fermi_levels_eV": [0.56, 0.71], "net_spin_μB": 1, "structure": "One Sr lies on a 7-fold site of Hf, with 8 O at 2.33 to 2.80 Å. Of the host's other atoms, these have drawn together: Hf–O from 3.25 to 2.29 Å and O–O from 2.52 to 1.45 Å. Its largest moments, in μB, are 0.67 on O and 0.28 on O.", "energy_eV": {"HSE06": 12182.008}, "of_which_Kumagai_Oba_correction_eV": -0.028, "nearest_atoms": ["Sr 0.00 0.00 0.00", "O 1.34 1.31 1.39", "O -1.98 -0.93 -0.85", "O 1.52 1.32 -1.33", "O -0.95 -1.00 2.03", "O -1.33 1.67 -1.30", "O -1.41 1.58 1.38", "O 1.05 -2.33 -0.78", "O 1.68 -1.33 1.80", "O -3.22 -1.45 1.84"], "next_state_found": {"method": "HSE06", "higher_by_eV": {"HSE06": 0.03}, "net_spin_μB": 1, "structure": "One Sr lies on a 7-fold site of Hf, with 8 O at 2.31 to 2.77 Å. Of the host's other atoms, these have drawn together: O–O from 2.52 to 1.45 Å, O–Hf from 3.43 to 2.77 Å and Hf–O from 3.25 to 2.30 Å. Its largest moments, in μB, are 0.55 on O and 0.42 on O."}}, {"method": "HSE06", "charge": 0, "stable_for_fermi_levels_eV": [0.71, 1.18], "net_spin_μB": 0, "structure": "One Sr lies on a 7-fold site of Hf, with 8 O at 2.33 to 2.87 Å. Of the host's other atoms, these have drawn together: Hf–O from 3.25 to 2.34 Å and O–O from 2.52 to 1.45 Å.", "energy_eV": {"HSE06": 12182.719}, "of_which_Kumagai_Oba_correction_eV": 0, "nearest_atoms": ["Sr 0.00 0.00 0.00", "O 1.37 1.32 1.34", "O -1.99 -0.91 -0.86", "O -0.77 -0.85 2.12", "O 1.53 1.32 -1.37", "O -1.32 1.67 -1.34", "O -1.41 1.62 1.33", "O 1.05 -2.29 -0.83", "O 1.80 -1.35 1.79"], "next_state_found": {"method": "HSE06", "higher_by_eV": {"HSE06": 0.14}, "net_spin_μB": 0, "structure": "One Sr lies on a 7-fold site of Hf, with 7 O at 2.23 to 2.98 Å. Of the host's other atoms, these have drawn together: O–O from 2.72 to 1.46 Å."}}, {"method": "HSE06", "charge": -1, "stable_for_fermi_levels_eV": null, "net_spin_μB": 1, "structure": "One Sr lies on a 7-fold site of Hf, with 8 O at 2.32 to 3.05 Å. Its largest moments, in μB, are 0.60 on O and 0.35 on O.", "energy_eV": {"HSE06": 12184.011}, "of_which_Kumagai_Oba_correction_eV": 0.182}, {"method": "HSE06", "charge": -2, "stable_for_fermi_levels_eV": [1.18, 6.08], "net_spin_μB": 0, "structure": "One Sr lies on a 7-fold site of Hf, with 8 O at 2.25 to 3.08 Å.", "energy_eV": {"HSE06": 12185.088}, "of_which_Kumagai_Oba_correction_eV": 0.498, "nearest_atoms": ["Sr 0.00 0.00 0.00", "O 0.90 -1.86 -0.87", "O 1.47 1.18 1.34", "O -1.96 -1.03 -0.88", "O -0.66 -0.96 2.12", "O -1.37 1.52 1.34", "O -1.27 1.57 -1.39", "O 1.64 1.20 -1.38"]}], "search": {"charges_tried": [-8, -7, -6, -5, -4, -3, -2, -1, 0, 1, 2], "r2SCAN_relaxations_in_the_small_cell": 779, "r2SCAN_relaxations_in_the_main_cell": 76, "HSE06_relaxations": 68}, "host_crystal": {"lattice": "relaxed in r²SCAN", "primitive_cell_Å": ["0.0000 5.0304 0.0000", "0.0000 0.0000 5.0591", "5.2463 0.0000 0.0000"], "atoms_Å": ["Hf 0.1704 1.1720 0.0018", "Hf 5.0759 3.8585 2.5313", "Hf 2.4527 1.1720 2.5313", "Hf 2.7936 3.8585 0.0018", "O 0.6975 2.1630 1.8247", "O 4.5489 2.8675 4.3542", "O 1.9257 2.1630 4.3542", "O 3.3206 2.8675 1.8247", "O 1.2181 4.8348 3.7957", "O 4.0283 0.1956 1.2662", "O 1.4051 4.8348 1.2662", "O 3.8412 0.1956 3.7957"], "static_permittivity_in_r2SCAN_xx_yy_zz": [19.2, 23.7, 22.0], "supercells": {"small": {"atoms": 96, "nearest_image_Å": 10.5}, "main": {"atoms": 144, "nearest_image_Å": 12.4, "matrix": [[-2, 1, -1], [1, -2, -1], [-1, -2, 1]], "k_point": [0.188, 0.187, -0.25]}, "large": {"atoms": 312, "nearest_image_Å": 16}}}, "notes_on_the_results": {"notes_with_values_in_HSE06_unless_they_name_another_method": ["In HSE06 this host's cell holds several electrons about 0.5 eV under the conduction band even around isovalent Zr, so a level within 0.7 eV of that band may be partly the host's own.", "Sr_Hf(+2) has more bonds between the host's anions than at -2, so its further holes may be held by the rearranged host as much as by the defect.", "Sr_Hf(+1) has more bonds between the host's anions than at -2, so its further holes may be held by the rearranged host as much as by the defect.", "As the cell gives it, Sr_Hf would also take the charge -4, -6 and -7 within 0.7 eV of the conduction band. That isn't counted, as those electrons may be the host's own, and so may those of any level as near to that band.", "Sr_Hf(-8) has a state in which atoms of the host have left their sites to take the further electrons, which isn't counted. It would lie under the more positive charges for a Fermi level above 5.94 eV.", "Sr_Hf(+2) has a state in which atoms of the host have joined or left their sites to take the further holes, which isn't counted. It would lie under the less positive charges for a Fermi level below 0.95 eV. The state that is given lies 0.62 eV above it.", "In HSE06 the host traps a hole by itself, 0.30 eV from the band's edge, so a further one that a defect holds no more than 0.05 eV deeper isn't counted."]}, "run_times": ["search of many r²SCAN relaxations, four at a time, in the small cell, 11 runs (96 atoms): 2,022 to 7,349 s each on 16 vCPUs (AMD EPYC).", "r²SCAN relaxation, in the main cell, 77 runs: 77 to 898 s each on 8 vCPUs (AMD EPYC, Intel Xeon).", "HSE06 band edges, in the primitive cell (12 atoms): 27 s on 32 vCPUs (AMD EPYC).", "r²SCAN band edges, in the primitive cell, 2 runs (12 atoms): 8 to 29 s each on 32 vCPUs (AMD EPYC).", "HSE06 relaxation, in the main cell, 69 runs: 7 to 53 s each on one H100.", "r²SCAN relaxation, in the large cell, 12 runs: 5 to 26 s each on one H100.", "PBE0 relaxation, in the main cell, 12 runs: 6 to 18 s each on one H100.", "PBE0 band edges, in the primitive cell (12 atoms): 25 s on 32 vCPUs (AMD EPYC)."]}